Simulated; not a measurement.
{"formula": "CuGeSbO5", "space_group": "C2/c", "property": "band gap", "method": {"name": "HSE06, without phonons or spin–orbit coupling, but for the values that name the coupling", "program": "dft", "known_error": "In our tests on 80 compounds of Cu or Ag, HSE06 missed the measured gap by 0.35 eV on average, and was usually too narrow."}, "notes": ["HSE06's band edges were sought on its k-mesh, at points where the ground state's bands lie at or near their edges, and where its own levels pointed to a narrower gap. So a place that symmetry doesn't fix is usually taken from those bands, and is only rough.", "The change that spin–orbit coupling makes to the gap is from HSE06 made self-consistent with it.", "Coordinates of k are in the reciprocal axes of the conventional cell.", "The remaining notes are on the crystal's structure and ground state.", "r²SCAN binds monovalent Cu in oxides too weakly against divalent Cu and the metal, by about 0.1 eV for each Cu atom in our test against measurement. So it makes Cu₂O unstable against CuO and Cu, though the real one is stable."], "values": {"band_gap_eV": 0.72, "gap_type": "indirect", "valence_top_at": "near k = (0.33, 0, 0.26)", "conduction_bottom_at": "Γ", "least_direct_gap_eV": 0.86, "least_direct_gap_at": "Γ", "band_gap_with_spin_orbit_eV": 0.71, "least_direct_gap_with_spin_orbit_eV": 0.86}, "structure": {"cell": {"a": 6.121, "b": 9.282, "c": 7.301, "beta": 113.44}, "sites": [["Cu", "4e", 0, 0.3143, 0.25], ["Ge", "4e", 0, 0.7017, 0.25], ["Sb", "4a", 0, 0, 0], ["O", "4e", 0, 0.0811, 0.25], ["O", "8f", 0.1543, 0.1835, 0.6435], ["O", "8f", 0.1876, 0.4085, 0.9419]], "relaxed_in": "r²SCAN", "starting_structure": "a calculated one from the Alexandria database"}, "ground_state": {"method": "r²SCAN", "program": "dft", "energy_above_hull_meV_per_atom": 86, "band_gap_eV": 0.07, "band_gap_with_spin_orbit_eV": 0.07, "magnetic_order": "none"}, "notes_on_the_results": {"notes": ["The coupling changes the ground state's gap by at most a third, and on average narrows its direct gaps by under a third of the least one, so the bands are taken not to be inverted by it."]}, "run_times": {"this_property": ["HSE06 single point with band energies, 4 runs (16 atoms): from 22 s (48 k-points, bands at 5 k-points) to 36 s (100 k-points, bands at 5 k-points) on 16 vCPUs (AMD EPYC), summing to 2.1 min.", "HSE06 single point, 2 runs (16 atoms): 17 s (48 k-points) and 28 s (100 k-points) on 16 vCPUs (AMD EPYC).", "HSE06+SOC single point with band energies, 2 runs (16 atoms, 48 k-points): 94 s (bands at 5 k-points) and 98 s (bands at 2 k-points) on 32 vCPUs (AMD EPYC).", "Together these used 2.5 vCPU-hours."]}}